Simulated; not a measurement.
{"formula": "Ca2Si", "space_group": "Pnma", "property": "band gap", "method": {"name": "HSE06, without phonons or spin–orbit coupling, but for the values that name the coupling", "program": "dft"}, "values": {"band_gap_eV": 0.71, "gap_type": "direct", "valence_top_at": "Γ", "conduction_bottom_at": "Γ", "least_direct_gap_eV": 0.71, "band_gap_with_spin_orbit_eV": 0.71}, "measured": ["The measured optical gap is 0.88 eV, for direct transitions, at an unstated temperature, by optical absorption, on a nanocrystalline film, taken here to be of the form with space group Pnma (Galkin et al., Semiconductors, 2022).", "A measured optical gap includes the effect of vibrations, which usually narrow it, by as much as 1 eV in the widest gaps. The exciton's binding lowers it too, and only some calculations include that. It can lie above a calculated one where the gap is indirect or forbidden, or where it is read from a Tauc plot, which depends on the kind of transition that is assumed.", "Measured: band gap 0.9 eV (298 K, from conductivity slope or optical absorption edge, not stated which).", "Measured: band gap 0.9 eV (298 K)."], "structure": {"cell": {"a": 7.617, "b": 4.815, "c": 9.011}, "sites": [["Ca", "4c", 0.0192, 0.25, 0.1776], ["Ca", "4c", 0.1538, 0.25, 0.575], ["Si", "4c", 0.2533, 0.25, 0.8957]], "relaxed_in": "r²SCAN", "starting_structure": "a calculated one from the Materials Project"}, "ground_state": {"method": "r²SCAN", "program": "dft", "energy_above_hull_meV_per_atom": 0, "band_gap_eV": 0.53, "magnetic_order": "none"}, "notes_on_the_results": {"notes": ["Spin–orbit coupling doesn't change the gap in r²SCAN on this structure, and so is taken not to change HSE06's."], "on_the_method": {"known_error": "In our tests on 27 semiconductors to which it gave under 1 eV, HSE06 missed the measured gap by 0.2 eV on average."}}, "run_times": {"this_property": ["HSE06 single point with band energies (12 atoms, 54 k-points, bands at 2 k-points): 96 s on 16 vCPUs (Intel Xeon).", "r²SCAN+SOC single point with band energies (12 atoms, 54 k-points, with a search for the band edges): 2.8 min on 16 vCPUs (AMD EPYC).", "Together these used 70 vCPU-minutes.", "Of these, the runs added for a study of the band edges with spin–orbit coupling used 45 vCPU-minutes."]}}